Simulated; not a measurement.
{"fragment": "PF", "formula": "PF", "face": "β-Mo₂N(001)", "about": "Part of a network of reactions for the thermal atomic layer deposition of Mo2N on itself. The slab was cut from the crystal at rev-vdW-DF2's lattice (a = 4.244, c = 7.987 Å), and is 10.3 Å thick, with its lowest 67% of atoms held and Mo and N outermost. In rev-vdW-DF2 it had the lowest surface energy of 12 endings with the film's own formula, of 8 low-index faces that aren't polar, each in its smallest cell. In rev-vdW-DF2's tests of this slab with Cl, CO and an adatom, a finer k-mesh than the energies' moved an energy of adsorption by up to 0.03 eV (1.3%), a wider cell (where the site was the same) by 0.01 eV (0.4%), and more held layers by 0.01 eV (0.6%), where the percentages are of those energies' mean size. In rev-vdW-DF2 3.5% of the bulk crystal's phonon modes are imaginary, down to 125i cm⁻¹, so it may distort, though this slab didn't. By that functional's static energies this ending would take up more N wherever the film is stable, so a lone fragment here binds to a face that would probably be partly covered. Vibrations are taken on a rigid slab, so by the reduced mass the stretch of a bond to one of its N, other than H's, can be a quarter or more too low. The film is taken to be this form of the crystal, though it may grow in another, or be amorphous.", "method": "Plane-wave PAW DFT. rev-vdW-DF2 made the structures and vibrations, from starts that learned potentials proposed, and r²SCAN+rVV10, optB88-vdW and RPBE are single points on those structures. optB88-vdW is close kin to rev-vdW-DF2, so their agreement shows little, and RPBE has no dispersion, so it binds large fragments too weakly. A star marks what is adsorbed. Each fragment is alone in its cell on a clean face, where a film that grows is crowded and rough. Energies are electronic, with no zero-point energy unless they say so. The slab is Mo72N36, with its lowest 72 atoms held, in a cell of 1.08 nm² by 27.5 Å, with a dipole correction. Its k-mesh is 2×2 shifted for structures and 3×3 shifted for energies, which are extrapolated from a Gaussian smearing of 0.2 eV. Each energy had a search for lower electronic states. rev-vdW-DF2's also tested for a magnet, and the other methods have spin only where it found one. Free molecules and solids were relaxed in rev-vdW-DF2 too, in cells and meshes of their own, and each method has one cutoff for them and the slab. Atoms count as bonded within 1.22 times the sum of their covalent radii plus 0.1 Å, and hollows of different stacking aren't told apart. Wavenumbers are with the slab held still, so by the reduced mass the stretch of a bond to one of its atoms is too low, by up to about half where that atom is much the lighter.", "search": "The learned potential PET-MAD relaxed 40 starts, which were made by docking it at random sites. It then tried 16 changes to the lowest. Another learned potential relaxed 48 more starts. DFT relaxed 2 of the proposed structures.", "known_errors": ["Against 9 binding energies of H, O and small molecules on Ru, Rh and Ir, derived from measurements, the mean absolute error was 0.33 eV (29% of the mean size) in rev-vdW-DF2, 0.49 (43%) in r²SCAN+rVV10, 0.33 (29%) in optB88-vdW and 0.29 (25%) in RPBE. In rev-vdW-DF2, all of them were too strong. RPBE's error is mostly that of NH₃ and two alkanes, which it binds too weakly or not at all. In rev-vdW-DF2, 7 differences between them of over 0.2 eV (0.61 on average) were 25% off, and 100% had the right sign. So rev-vdW-DF2 missed our pass mark (0.2 eV and 25%, with differences under 50% off and 85% right in sign). Trends between faces are barely tested. No measured case had a halogen, a precursor or a large ligand, or was on Mo or a compound.", "A random 75 early fragments were searched again, about three times as hard and from another seed. In rev-vdW-DF2 that found a state over 0.1 eV lower (3% of a mean formation energy) in 6 of them, by at most 0.8 eV. The larger ones among them had had about 50 to 65 starts on PET-MAD, where later ones have 112."], "first_starts_that_became_something_else_on_PET-MAD": {"F* + P*": 33}, "formation_energy_eV": {"reaction": "HF(g) + PH3(g) → PF* + 2 H2(g)", "rev-vdW-DF2": -2.78, "r²SCAN+rVV10": -2.85, "optB88-vdW": -2.73, "RPBE": -2.1, "range": "0.75 eV, 29% of their mean size (0.12 eV without RPBE)", "signs": "agree"}, "in_rev-vdW-DF2": {"bonded": "P to 4 Mo", "bonds_to_the_slab_Å": {"P2–Mo(s)": [2.48, 2.48, 2.5, 2.5]}, "own_bonds_Å": {"F1–P2": 1.64}, "bader_charge_e": -0.71, "bader_charges_e": {"F1": -0.8, "P2": 0.09}, "work_function_eV": {"clean": 4.15, "with_it": 4.69}, "d_band_centre_of_the_bonded_atoms_when_clean_eV": -0.3, "largest_move_of_a_slab_atom_Å": 0.12, "wavenumbers_cm-1": "99 100 217 229 287 703", "structure_Å": "F1 0.00 0.00 2.83; P2 0.00 0.00 1.19; Mo(s) -1.44 -1.43 -0.27; Mo(s) 1.44 1.43 -0.27; Mo(s) -1.44 1.45 -0.23; Mo(s) 1.44 -1.45 -0.23"}, "doubts": ["Some of these results are doubtful; see the notes after them."], "notes_on_the_results": {"doubts": ["In DFT 1 of its 2 starts didn't stay whole, and the lowest of those became F* + P*, so this minimum may be a high and short-lived one, whose energy is no guide to how strongly the face binds it."]}, "run_times": ["a search for a fragment's poses with the learned potential PET-MAD (110 atoms): 376 s on 16 vCPUs (AMD EPYC).", "relaxations with a learned potential, and not DFT (110 atoms): 9 s on one shared H100.", "rev-vdW-DF2 relaxation of a slab, 3 runs (108 to 110 atoms): 56 to 287 s each on 16 vCPUs (AMD EPYC, Intel Xeon).", "rev-vdW-DF2 single point on a slab, with a search for lower electronic states, 3 runs (108 to 110 atoms): 31 to 1,487 s each on 16 vCPUs (AMD EPYC, Intel Xeon).", "r²SCAN+rVV10 single point on a slab, with a search for lower electronic states, 2 runs (108 to 110 atoms): 227 to 269 s each on 16 vCPUs (AMD EPYC).", "optB88-vdW single point on a slab, with a search for lower electronic states, 2 runs (108 to 110 atoms): 95 to 99 s each on 16 vCPUs (Intel Xeon).", "RPBE single point on a slab, with a search for lower electronic states, 2 runs (108 to 110 atoms): 52 to 122 s each on 16 vCPUs (AMD EPYC, Intel Xeon).", "rev-vdW-DF2 force constants of an adsorbate by finite differences in the DFT code (110 atoms): 995 s on 16 vCPUs (Intel Xeon)."]}